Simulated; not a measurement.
{"formula": "SrPt3In3", "space_group": "Pmmn", "property": "electric field gradients and quadrupole couplings", "method": {"name": "r²SCAN", "program": "dft", "known_error": "These runs use's own PAW data, which differ from the ground state's."}, "notes": ["The gradients are for atoms at rest. Vzz is the tensor's principal value of largest size. A coupling is the size of eQVzz/h, for the isotope's tabulated quadrupole moment Q (Stone, IAEA, INDC(NDS)-0833, 2021). A site's number counts its element's sites in the structure's order.", "Spin–orbit coupling is left out, which can move the gradients at and beside Pt and In. In our tests it moved some heavy elements' by next to nothing, and Bi's in Bi₂Se₃ by over half.", "At Sr, In1 and In2, a coarser mesh of k-points may change the gradient by up to a quarter, or by 0.04 × 10²¹ V/m² where it is small."], "caution": "Some of these results are doubtful; see the notes after them.", "structure": {"origin_choice": 2, "cell": {"a": 4.412, "b": 7.776, "c": 8.857}, "sites": [["Sr", "2a", 0.25, 0.25, 0.2217], ["Pt", "2b", 0.25, 0.75, 0.4629], ["Pt", "4e", 0.25, 0.0345, 0.9172], ["In", "2b", 0.25, 0.75, 0.1316], ["In", "4e", 0.25, 0.0538, 0.6166]], "relaxed_in": "r²SCAN", "starting_structure": "a calculated one from the Open Quantum Materials Database"}, "values": {"sites": {"Sr": {"Vzz_1e21_V_per_m2": 1.04, "asymmetry": 0.22, "isotope": "87Sr", "quadrupole_coupling_size_MHz": 7.67, "highest_NQR_line_MHz": 1.27}, "Pt1": {"Vzz_1e21_V_per_m2": 10.5, "asymmetry": 0.43, "Vzz_axis": "along c (towards a neighbouring In)"}, "Pt2": {"Vzz_1e21_V_per_m2": 16.4, "asymmetry": 0.28, "Vzz_axis": "at 67° to its shortest bond (to In)"}, "In1": {"Vzz_1e21_V_per_m2": 8.76, "asymmetry": 0.07, "isotope": "115In", "quadrupole_coupling_size_MHz": 164, "highest_NQR_line_MHz": 27.2}, "In2": {"Vzz_1e21_V_per_m2": -3.45, "asymmetry": 0.66, "isotope": "115In", "quadrupole_coupling_size_MHz": 64.5, "highest_NQR_line_MHz": 10.4}}}, "ground_state": {"method": "r²SCAN", "program": "dft", "energy_above_hull_meV_per_atom": 12, "magnetic_order": "none"}, "notes_on_the_results": {"notes": ["At Pt1, a coarser mesh of k-points changes the gradient by 6%.", "By Löwdin's projections in the DFT code, Pt1's d orbitals hold 9.13 electrons, and dxy + dx²−y² − (dxz + dyz)/2 − dz² is −0.06, with z along the axis of Vzz; Pt2's d orbitals hold 9.12 electrons, and dxy + dx²−y² − (dxz + dyz)/2 − dz² is −0.11, with z along the axis of Vzz. These counts move charge from anions to cations, so they compare only between sites with like neighbours, and to about 0.03 electron. A positive imbalance makes Vzz more positive, but uneven p orbitals, which aren't counted, often outweigh it.", "The gradient at Pt1 and Pt2 is what is left of large parts that cancel.", "We haven't compared a gradient at Pt1 and Pt2 with measurement, so the known error doesn't cover it."]}, "run_times": {"this_property": ["r²SCAN single point with electric field gradients (14 atoms, 600 k-points): 2.2 min on 4 vCPUs (Intel Xeon).", "r²SCAN single point with electric field gradients on a coarser k-mesh as a check (14 atoms, 320 k-points): 35 s on 4 vCPUs (Intel Xeon).", "r²SCAN single point (14 atoms, 320 k-points): 11 s on 16 vCPUs (AMD EPYC).", "Together these used 14 vCPU-minutes."]}}